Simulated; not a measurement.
{"formula": "SrMgSbF", "space_group": "P4/nmm", "property": "point defect", "of": {"defect": "Al on Mg's site"}, "method": {"name": "HSE06 supercell at one k-point, with the atoms held where r²SCAN left them after a search in PBEsol, and corrected for its size", "program": "VASP 6.6.1, with our DFT code for the band gap and the permittivities, and pydefect 0.10.1 for the correction"}, "notes": ["Charges from +1 to −1 were calculated, in a supercell of 48 atoms whose images lie 10.0 Å apart. There, at one mean-value k-point, away from Γ, VASP relaxed eleven defect structures with PBEsol, and then, with r²SCAN, the best at each charge that the defect held. A relaxation stops, often at its first step in the second functional, once it is predicted to gain under 4 meV more in the first or 8 meV in the second, and that gain is counted. One that runs out of steps may have up to 50 meV left. The size correction (after Kumagai and Oba) uses a static permittivity of 14.8 to 15.7 by axis.", "Only the nearest neighbours are listed, so longer bonds may be left out.", "A shallow level's depth isn't the hybrid's own, since the model takes its mass and permittivity from the study in r²SCAN.", "The remaining notes are on the crystal's structure and ground state.", "The gap in r²SCAN is typically 20 to 30% too narrow, by our tests.", "With spin–orbit coupling a gap in r²SCAN is usually too narrow, so it needn't be nearer the real one than the gap without."], "structure": {"origin_choice": 2, "cell": {"a": 4.467, "c": 9.442}, "sites": [["Sr", "2c", 0.25, 0.25, 0.3725], ["Mg", "2a", 0.75, 0.25, 0], ["Sb", "2c", 0.25, 0.25, 0.8121], ["F", "2b", 0.75, 0.25, 0.5]], "relaxed_in": "r²SCAN", "starting_structure": "a calculated one from the Alexandria database"}, "values": {"host_band_gap_eV": 1.69, "stable_charges": [1, 0], "transition_levels": [{"charges": "+1/0", "above_valence_band_eV": 1.67, "below_conduction_band_eV": 0.02, "kind": "shallow donor"}]}, "ground_state": {"method": "r²SCAN", "program": "our DFT code", "energy_above_hull_meV_per_atom": 24, "magnetic_order": "none"}, "notes_on_the_results": {"notes": ["VASP then ran HSE06 on three of the defect's structures and on the perfect cell, with the atoms held. Those are the states that were stable in r²SCAN or might become so, and the hybrid hasn't tested any other charge. The valence-band top is the perfect cell's highest level, moved by r²SCAN's step from its k-point to the true top, and the gap of 1.7 eV is HSE06's by our DFT code. These values leave out spin–orbit coupling, which narrows the ground state's gap by 0.17 eV.", "As the Fermi level rises through the gap, the defect's charge goes from +1 to 0. (+1/0) is shallow: no deeper state of its electron was found, and a hydrogen-like model with a calculated band mass of 0.31 free-electron masses binds it by roughly 0.019 eV. No negative state was found to be stable in the gap (though the crossing (+1/−1) lies only 0.26 eV inside the conduction band).", "Counting from the valence-band top, the study from r²SCAN's energies, in the same gap, has (+1/0) shallow, about 0.019 eV from the conduction-band bottom by a hydrogen-like model.", "At a charge of +1, it has 4 Sb at 2.76 Å and 4 Mg at 3.18 Å, where Mg had 4 Sb at 2.85 Å and 4 Mg at 3.16 Å."], "on_the_method": {"known_error": "Twenty donors' levels were 0.13 eV from measured ones on average, but the eight deeper than 0.1 eV were 0.3 off and the worst 1.2."}}, "run_times": {"this_property": ["Our DFT code, HSE06 single point with band energies (8 atoms, 75 k-points, bands at 3 k-points): 37 s on 16 vCPUs (AMD EPYC).", "Our DFT code, r²SCAN single point with band energies (8 atoms, 147 k-points, bands at 4 k-points): 7 s on 4 vCPUs (AMD EPYC).", "Our DFT code, r²SCAN DFPT Γ-point phonons, permittivity and Born charges with their ground state (8 atoms, 72 k-points, 200-point k-mesh for the density and further k-points of its own for the field's response): 53 s on 16 vCPUs (AMD EPYC).", "pydefect, finite-size charge corrections, 12 runs: 2 to 4 s each on 4 vCPUs (AMD EPYC), summing to 35 s.", "Its runs, timed or not, include those on the perfect crystal, and the semilocal search for the defect's structures."]}}